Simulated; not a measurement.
{"series": "A molecule breaks one of a surface atom's bonds (the etchant: HCl; the proton's relay: none; the surface: Ge(100)-(2×1), with one H on each dimer atom; the site: 1; the bond: to *GeH (a dimer bond); the atom's bonds to the solid: 3)", "what_changes": "the atom's end groups", "about": "These values are gathered from the members' own records, and the series may have further members that aren't given here. A pair of members is compared in the methods that have both. The methods disagree on it if two put it in opposite orders, each by more than any stated margin, and it's otherwise too close to tell if one is within that margin. Signs are counted likewise. A percentage is null where the mean size is within the margin. Agreement between methods doesn't show that they're right.", "quantities": [{"quantity": "the barrier from the lowest earlier minimum on the surface to the saddle, in eV", "methods_and_checks": ["Plane-wave PAW DFT on slabs in VASP 6.6.1, with no zero-point terms. A learned potential proposed the structures, r²SCAN+rVV10 converged them, and any other method is a single point on those. Where 17 saddles from the same search were set against experiments, mostly for small molecules on silicon and metals, r²SCAN+rVV10's energy from the gas was off by 0.38 eV on average (70% of their mean size), and too low in 16. Against seven measured activation energies of eliminations from silanes, halodisilanes and germanes in the gas, r²SCAN+rVV10 with zero-point terms was off by 0.18 eV on average (8%), and missed our mark on the changes between like reactions (0.28 eV off, or about 100% of their mean size). On those molecules ωB97M-V (7%) and CCSD(T) (5%) met our marks. The highest step of one atom's removal didn't predict the measured activation energies of eight whole etches of Si and SiO₂, and missed our mark. Three of those, all by halogens or their atoms, had a stage for which no path to a stable product was found, and the other five were off by 0.8 eV on average (about 80%). These checks, and any counts of repeated searches, are from calculations in our DFT code, another code. The quickest 26 of 28 steps that were searched afresh in both codes had the same sort of outcome, though in one a search found only a part of the path. Their r²SCAN+rVV10 barriers and other energies differed by a mean 0.018 eV (under 2%), and by at most 0.05 eV but for two reaction energies (0.13 and 0.28 eV), whose searches probably found different products. The other 2 weren't compared. RPBE has no dispersion term, so can put a state that dispersion binds, as it does a large adsorbed molecule, far too high. The methods' agreement is therefore also counted without it. A value “on a cluster” is a hybrid's on the slab, corrected to the named method on a cluster that is cut from it, and so isn't independent of that hybrid's."], "members": [{"member": "(CH₃)", "r²SCAN+rVV10": 1.23, "HSE06-D3(BJ)": 1.37, "rev-vdW-DF2": 1.14, "RPBE": 1.46, "ωB97M-V on a cluster": 1.48}, {"member": "(NH₂)", "note": "Its own record lists a doubt. In its adsorbed complex a proton is shared or has passed to a base.", "r²SCAN+rVV10": 1.77, "HSE06-D3(BJ)": 1.9, "rev-vdW-DF2": 1.69, "RPBE": 1.61, "ωB97M-V on a cluster": 1.99}, {"member": "(OCH₃)", "note": "In its adsorbed complex a proton is shared or has passed to a base.", "r²SCAN+rVV10": 1.53, "HSE06-D3(BJ)": 1.65, "rev-vdW-DF2": 1.41, "RPBE": 1.37, "ωB97M-V on a cluster": 1.77}, {"member": "Br", "note": "Its own record lists a doubt.", "r²SCAN+rVV10": 1.49, "HSE06-D3(BJ)": 1.63, "rev-vdW-DF2": 1.37, "RPBE": 1.69, "ωB97M-V on a cluster": 1.75}, {"member": "Cl", "r²SCAN+rVV10": 1.5, "HSE06-D3(BJ)": 1.63, "rev-vdW-DF2": 1.38, "RPBE": 1.68, "ωB97M-V on a cluster": 1.76}, {"member": "F", "r²SCAN+rVV10": 1.47, "HSE06-D3(BJ)": 1.59, "rev-vdW-DF2": 1.3, "RPBE": 1.33, "ωB97M-V on a cluster": 1.76}, {"member": "H", "note": "Its own record lists a doubt.", "r²SCAN+rVV10": 1.4, "HSE06-D3(BJ)": 1.55, "rev-vdW-DF2": 1.28, "RPBE": 1.44, "ωB97M-V on a cluster": 1.67}], "agreement": {"margin": 0.03, "all methods but RPBE and ωB97M-V on a cluster": {"on_each_member's_sign": {"agree": 7, "disagree": 0}, "on_each_pair's_order": {"agree": 15, "disagree": 0, "too_close_to_tell": 6}}, "all methods": {"on_each_member's_sign": {"agree": 7, "disagree": 0}, "on_each_pair's_order": {"agree": 8, "disagree": 7, "too_close_to_tell": 6}}, "HSE06-D3(BJ) against r²SCAN+rVV10": {"on_each_member's_sign": {"agree": 7, "disagree": 0}, "on_each_pair's_order": {"agree": 16, "disagree": 0, "too_close_to_tell": 5}, "mean_difference": 0.133, "mean_absolute_difference_as_percent_of_the_mean_size": 9.0, "mean_absolute_difference_in_changes_between_members_as_percent_of_their_mean_size": 7.3}, "rev-vdW-DF2 against r²SCAN+rVV10": {"on_each_member's_sign": {"agree": 7, "disagree": 0}, "on_each_pair's_order": {"agree": 16, "disagree": 0, "too_close_to_tell": 5}, "mean_difference": -0.117, "mean_absolute_difference_as_percent_of_the_mean_size": 7.9, "mean_absolute_difference_in_changes_between_members_as_percent_of_their_mean_size": 17.3}, "RPBE against r²SCAN+rVV10": {"on_each_member's_sign": {"agree": 7, "disagree": 0}, "on_each_pair's_order": {"agree": 9, "disagree": 7, "too_close_to_tell": 5}, "mean_difference": 0.0271, "mean_absolute_difference_as_percent_of_the_mean_size": 10.7, "mean_absolute_difference_in_changes_between_members_as_percent_of_their_mean_size": 115.7}, "ωB97M-V on a cluster against r²SCAN+rVV10": {"on_each_member's_sign": {"agree": 7, "disagree": 0}, "on_each_pair's_order": {"agree": 15, "disagree": 0, "too_close_to_tell": 6}, "mean_difference": 0.256, "mean_absolute_difference_as_percent_of_the_mean_size": 17.2, "mean_absolute_difference_in_changes_between_members_as_percent_of_their_mean_size": 14.7}}}, {"quantity": "the largest rise on the whole way from the reactants to the products, any desorption included, in eV", "methods_and_checks": ["Plane-wave PAW DFT on slabs in VASP 6.6.1, with no zero-point terms. A learned potential proposed the structures, r²SCAN+rVV10 converged them, and any other method is a single point on those. Where 17 saddles from the same search were set against experiments, mostly for small molecules on silicon and metals, r²SCAN+rVV10's energy from the gas was off by 0.38 eV on average (70% of their mean size), and too low in 16. Against seven measured activation energies of eliminations from silanes, halodisilanes and germanes in the gas, r²SCAN+rVV10 with zero-point terms was off by 0.18 eV on average (8%), and missed our mark on the changes between like reactions (0.28 eV off, or about 100% of their mean size). On those molecules ωB97M-V (7%) and CCSD(T) (5%) met our marks. The highest step of one atom's removal didn't predict the measured activation energies of eight whole etches of Si and SiO₂, and missed our mark. Three of those, all by halogens or their atoms, had a stage for which no path to a stable product was found, and the other five were off by 0.8 eV on average (about 80%). These checks, and any counts of repeated searches, are from calculations in our DFT code, another code. The quickest 26 of 28 steps that were searched afresh in both codes had the same sort of outcome, though in one a search found only a part of the path. Their r²SCAN+rVV10 barriers and other energies differed by a mean 0.018 eV (under 2%), and by at most 0.05 eV but for two reaction energies (0.13 and 0.28 eV), whose searches probably found different products. The other 2 weren't compared. RPBE has no dispersion term, so can put a state that dispersion binds, as it does a large adsorbed molecule, far too high. The methods' agreement is therefore also counted without it. A value “on a cluster” is a hybrid's on the slab, corrected to the named method on a cluster that is cut from it, and so isn't independent of that hybrid's."], "members": [{"member": "(CH₃)", "r²SCAN+rVV10": 1.23, "HSE06-D3(BJ)": 1.37, "rev-vdW-DF2": 1.14, "RPBE": 1.52, "ωB97M-V on a cluster": 1.48}, {"member": "(NH₂)", "note": "Its own record lists a doubt. In its adsorbed complex a proton is shared or has passed to a base.", "r²SCAN+rVV10": 1.77, "HSE06-D3(BJ)": 1.9, "rev-vdW-DF2": 1.69, "RPBE": 1.61, "ωB97M-V on a cluster": 1.99}, {"member": "(OCH₃)", "note": "In its adsorbed complex a proton is shared or has passed to a base.", "r²SCAN+rVV10": 1.53, "HSE06-D3(BJ)": 1.65, "rev-vdW-DF2": 1.41, "RPBE": 1.37, "ωB97M-V on a cluster": 1.77}, {"member": "Br", "note": "Its own record lists a doubt.", "r²SCAN+rVV10": 1.49, "HSE06-D3(BJ)": 1.63, "rev-vdW-DF2": 1.37, "RPBE": 1.69, "ωB97M-V on a cluster": 1.75}, {"member": "Cl", "r²SCAN+rVV10": 1.5, "HSE06-D3(BJ)": 1.63, "rev-vdW-DF2": 1.38, "RPBE": 1.68, "ωB97M-V on a cluster": 1.76}, {"member": "F", "r²SCAN+rVV10": 1.47, "HSE06-D3(BJ)": 1.59, "rev-vdW-DF2": 1.3, "RPBE": 1.33, "ωB97M-V on a cluster": 1.76}, {"member": "H", "note": "Its own record lists a doubt.", "r²SCAN+rVV10": 1.4, "HSE06-D3(BJ)": 1.55, "rev-vdW-DF2": 1.28, "RPBE": 1.59, "ωB97M-V on a cluster": 1.67}], "agreement": {"margin": 0.03, "all methods but RPBE and ωB97M-V on a cluster": {"on_each_member's_sign": {"agree": 7, "disagree": 0}, "on_each_pair's_order": {"agree": 15, "disagree": 0, "too_close_to_tell": 6}}, "all methods": {"on_each_member's_sign": {"agree": 7, "disagree": 0}, "on_each_pair's_order": {"agree": 8, "disagree": 7, "too_close_to_tell": 6}}, "HSE06-D3(BJ) against r²SCAN+rVV10": {"on_each_member's_sign": {"agree": 7, "disagree": 0}, "on_each_pair's_order": {"agree": 16, "disagree": 0, "too_close_to_tell": 5}, "mean_difference": 0.133, "mean_absolute_difference_as_percent_of_the_mean_size": 9.0, "mean_absolute_difference_in_changes_between_members_as_percent_of_their_mean_size": 7.3}, "rev-vdW-DF2 against r²SCAN+rVV10": {"on_each_member's_sign": {"agree": 7, "disagree": 0}, "on_each_pair's_order": {"agree": 16, "disagree": 0, "too_close_to_tell": 5}, "mean_difference": -0.117, "mean_absolute_difference_as_percent_of_the_mean_size": 7.9, "mean_absolute_difference_in_changes_between_members_as_percent_of_their_mean_size": 17.3}, "RPBE against r²SCAN+rVV10": {"on_each_member's_sign": {"agree": 7, "disagree": 0}, "on_each_pair's_order": {"agree": 9, "disagree": 7, "too_close_to_tell": 5}, "mean_difference": 0.0571, "mean_absolute_difference_as_percent_of_the_mean_size": 12.7, "mean_absolute_difference_in_changes_between_members_as_percent_of_their_mean_size": 125.7}, "ωB97M-V on a cluster against r²SCAN+rVV10": {"on_each_member's_sign": {"agree": 7, "disagree": 0}, "on_each_pair's_order": {"agree": 15, "disagree": 0, "too_close_to_tell": 6}, "mean_difference": 0.256, "mean_absolute_difference_as_percent_of_the_mean_size": 17.2, "mean_absolute_difference_in_changes_between_members_as_percent_of_their_mean_size": 14.7}}}, {"quantity": "the saddle's energy from the gas, in eV", "methods_and_checks": ["Plane-wave PAW DFT on slabs in VASP 6.6.1, with no zero-point terms. A learned potential proposed the structures, r²SCAN+rVV10 converged them, and any other method is a single point on those. Where 17 saddles from the same search were set against experiments, mostly for small molecules on silicon and metals, r²SCAN+rVV10's energy from the gas was off by 0.38 eV on average (70% of their mean size), and too low in 16. Against seven measured activation energies of eliminations from silanes, halodisilanes and germanes in the gas, r²SCAN+rVV10 with zero-point terms was off by 0.18 eV on average (8%), and missed our mark on the changes between like reactions (0.28 eV off, or about 100% of their mean size). On those molecules ωB97M-V (7%) and CCSD(T) (5%) met our marks. The highest step of one atom's removal didn't predict the measured activation energies of eight whole etches of Si and SiO₂, and missed our mark. Three of those, all by halogens or their atoms, had a stage for which no path to a stable product was found, and the other five were off by 0.8 eV on average (about 80%). These checks, and any counts of repeated searches, are from calculations in our DFT code, another code. The quickest 26 of 28 steps that were searched afresh in both codes had the same sort of outcome, though in one a search found only a part of the path. Their r²SCAN+rVV10 barriers and other energies differed by a mean 0.018 eV (under 2%), and by at most 0.05 eV but for two reaction energies (0.13 and 0.28 eV), whose searches probably found different products. The other 2 weren't compared. RPBE has no dispersion term, so can put a state that dispersion binds, as it does a large adsorbed molecule, far too high. The methods' agreement is therefore also counted without it. A value “on a cluster” is a hybrid's on the slab, corrected to the named method on a cluster that is cut from it, and so isn't independent of that hybrid's."], "members": [{"member": "(CH₃)", "r²SCAN+rVV10": 1.06, "HSE06-D3(BJ)": 1.18, "rev-vdW-DF2": 0.97, "RPBE": 1.52, "ωB97M-V on a cluster": 1.34}, {"member": "(NH₂)", "note": "Its own record lists a doubt. In its adsorbed complex a proton is shared or has passed to a base.", "r²SCAN+rVV10": 0.78, "HSE06-D3(BJ)": 0.9, "rev-vdW-DF2": 0.7, "RPBE": 1.24, "ωB97M-V on a cluster": 1.08}, {"member": "(OCH₃)", "note": "In its adsorbed complex a proton is shared or has passed to a base.", "r²SCAN+rVV10": 1.0, "HSE06-D3(BJ)": 1.13, "rev-vdW-DF2": 0.89, "RPBE": 1.4, "ωB97M-V on a cluster": 1.33}, {"member": "Br", "note": "Its own record lists a doubt.", "r²SCAN+rVV10": 1.23, "HSE06-D3(BJ)": 1.34, "rev-vdW-DF2": 1.09, "RPBE": 1.7, "ωB97M-V on a cluster": 1.52}, {"member": "Cl", "r²SCAN+rVV10": 1.22, "HSE06-D3(BJ)": 1.34, "rev-vdW-DF2": 1.09, "RPBE": 1.68, "ωB97M-V on a cluster": 1.52}, {"member": "F", "r²SCAN+rVV10": 1.05, "HSE06-D3(BJ)": 1.16, "rev-vdW-DF2": 0.91, "RPBE": 1.36, "ωB97M-V on a cluster": 1.35}, {"member": "H", "note": "Its own record lists a doubt.", "r²SCAN+rVV10": 1.2, "HSE06-D3(BJ)": 1.29, "rev-vdW-DF2": 1.08, "RPBE": 1.59, "ωB97M-V on a cluster": 1.46}], "agreement": {"margin": 0.03, "all methods but RPBE and ωB97M-V on a cluster": {"on_each_member's_sign": {"agree": 7, "disagree": 0}, "on_each_pair's_order": {"agree": 16, "disagree": 0, "too_close_to_tell": 5}}, "all methods": {"on_each_member's_sign": {"agree": 7, "disagree": 0}, "on_each_pair's_order": {"agree": 15, "disagree": 1, "too_close_to_tell": 5}}, "HSE06-D3(BJ) against r²SCAN+rVV10": {"on_each_member's_sign": {"agree": 7, "disagree": 0}, "on_each_pair's_order": {"agree": 16, "disagree": 0, "too_close_to_tell": 5}, "mean_difference": 0.114, "mean_absolute_difference_as_percent_of_the_mean_size": 10.6, "mean_absolute_difference_in_changes_between_members_as_percent_of_their_mean_size": 7.7}, "rev-vdW-DF2 against r²SCAN+rVV10": {"on_each_member's_sign": {"agree": 7, "disagree": 0}, "on_each_pair's_order": {"agree": 16, "disagree": 0, "too_close_to_tell": 5}, "mean_difference": -0.116, "mean_absolute_difference_as_percent_of_the_mean_size": 10.7, "mean_absolute_difference_in_changes_between_members_as_percent_of_their_mean_size": 15.5}, "RPBE against r²SCAN+rVV10": {"on_each_member's_sign": {"agree": 7, "disagree": 0}, "on_each_pair's_order": {"agree": 16, "disagree": 1, "too_close_to_tell": 4}, "mean_difference": 0.421, "mean_absolute_difference_as_percent_of_the_mean_size": 39.1, "mean_absolute_difference_in_changes_between_members_as_percent_of_their_mean_size": 35.1}, "ωB97M-V on a cluster against r²SCAN+rVV10": {"on_each_member's_sign": {"agree": 7, "disagree": 0}, "on_each_pair's_order": {"agree": 15, "disagree": 0, "too_close_to_tell": 6}, "mean_difference": 0.294, "mean_absolute_difference_as_percent_of_the_mean_size": 27.3, "mean_absolute_difference_in_changes_between_members_as_percent_of_their_mean_size": 13.4}}}, {"quantity": "the adsorption energy, in eV", "methods_and_checks": ["Plane-wave PAW DFT on slabs in VASP 6.6.1, with no zero-point terms. A learned potential proposed the structures, r²SCAN+rVV10 converged them, and any other method is a single point on those. Where 17 saddles from the same search were set against experiments, mostly for small molecules on silicon and metals, r²SCAN+rVV10's energy from the gas was off by 0.38 eV on average (70% of their mean size), and too low in 16. Against seven measured activation energies of eliminations from silanes, halodisilanes and germanes in the gas, r²SCAN+rVV10 with zero-point terms was off by 0.18 eV on average (8%), and missed our mark on the changes between like reactions (0.28 eV off, or about 100% of their mean size). On those molecules ωB97M-V (7%) and CCSD(T) (5%) met our marks. The highest step of one atom's removal didn't predict the measured activation energies of eight whole etches of Si and SiO₂, and missed our mark. Three of those, all by halogens or their atoms, had a stage for which no path to a stable product was found, and the other five were off by 0.8 eV on average (about 80%). These checks, and any counts of repeated searches, are from calculations in our DFT code, another code. The quickest 26 of 28 steps that were searched afresh in both codes had the same sort of outcome, though in one a search found only a part of the path. Their r²SCAN+rVV10 barriers and other energies differed by a mean 0.018 eV (under 2%), and by at most 0.05 eV but for two reaction energies (0.13 and 0.28 eV), whose searches probably found different products. The other 2 weren't compared. RPBE has no dispersion term, so can put a state that dispersion binds, as it does a large adsorbed molecule, far too high. The methods' agreement is therefore also counted without it. A value “on a cluster” is a hybrid's on the slab, corrected to the named method on a cluster that is cut from it, and so isn't independent of that hybrid's."], "members": [{"member": "(CH₃)", "r²SCAN+rVV10": -0.16, "HSE06-D3(BJ)": -0.2, "rev-vdW-DF2": -0.17, "RPBE": 0.06, "ωB97M-V on a cluster": -0.15}, {"member": "(NH₂)", "note": "Its own record lists a doubt. In its adsorbed complex a proton is shared or has passed to a base.", "r²SCAN+rVV10": -1.0, "HSE06-D3(BJ)": -1.0, "rev-vdW-DF2": -1.0, "RPBE": -0.37, "ωB97M-V on a cluster": -0.92}, {"member": "(OCH₃)", "note": "In its adsorbed complex a proton is shared or has passed to a base.", "r²SCAN+rVV10": -0.54, "HSE06-D3(BJ)": -0.52, "rev-vdW-DF2": -0.53, "RPBE": 0.03, "ωB97M-V on a cluster": -0.43}, {"member": "Br", "note": "Its own record lists a doubt.", "r²SCAN+rVV10": -0.26, "HSE06-D3(BJ)": -0.28, "rev-vdW-DF2": -0.27, "RPBE": 0.01, "ωB97M-V on a cluster": -0.23}, {"member": "Cl", "r²SCAN+rVV10": -0.27, "HSE06-D3(BJ)": -0.29, "rev-vdW-DF2": -0.28, "RPBE": 0.0, "ωB97M-V on a cluster": -0.24}, {"member": "F", "r²SCAN+rVV10": -0.42, "HSE06-D3(BJ)": -0.44, "rev-vdW-DF2": -0.4, "RPBE": 0.03, "ωB97M-V on a cluster": -0.41}, {"member": "H", "note": "Its own record lists a doubt.", "r²SCAN+rVV10": -0.2, "HSE06-D3(BJ)": -0.25, "rev-vdW-DF2": -0.2, "RPBE": 0.15, "ωB97M-V on a cluster": -0.21}], "agreement": {"margin": 0.03, "all methods but RPBE and ωB97M-V on a cluster": {"on_each_member's_sign": {"agree": 7, "disagree": 0}, "on_each_pair's_order": {"agree": 18, "disagree": 0, "too_close_to_tell": 3}}, "all methods": {"on_each_member's_sign": {"agree": 1, "disagree": 2, "too_close_to_tell": 4}, "on_each_pair's_order": {"agree": 10, "disagree": 1, "too_close_to_tell": 10}}, "HSE06-D3(BJ) against r²SCAN+rVV10": {"on_each_member's_sign": {"agree": 7, "disagree": 0}, "on_each_pair's_order": {"agree": 19, "disagree": 0, "too_close_to_tell": 2}, "mean_difference": -0.0186, "mean_absolute_difference_as_percent_of_the_mean_size": 6.0, "mean_absolute_difference_in_changes_between_members_as_percent_of_their_mean_size": 8.6}, "rev-vdW-DF2 against r²SCAN+rVV10": {"on_each_member's_sign": {"agree": 7, "disagree": 0}, "on_each_pair's_order": {"agree": 19, "disagree": 0, "too_close_to_tell": 2}, "mean_difference": 0.0, "mean_absolute_difference_as_percent_of_the_mean_size": 2.1, "mean_absolute_difference_in_changes_between_members_as_percent_of_their_mean_size": 4.2}, "RPBE against r²SCAN+rVV10": {"on_each_member's_sign": {"agree": 1, "disagree": 2, "too_close_to_tell": 4}, "on_each_pair's_order": {"agree": 12, "disagree": 1, "too_close_to_tell": 8}, "mean_difference": 0.394, "mean_absolute_difference_as_percent_of_the_mean_size": 96.8, "mean_absolute_difference_in_changes_between_members_as_percent_of_their_mean_size": 59.8}, "ωB97M-V on a cluster against r²SCAN+rVV10": {"on_each_member's_sign": {"agree": 7, "disagree": 0}, "on_each_pair's_order": {"agree": 17, "disagree": 0, "too_close_to_tell": 4}, "mean_difference": 0.0371, "mean_absolute_difference_as_percent_of_the_mean_size": 9.8, "mean_absolute_difference_in_changes_between_members_as_percent_of_their_mean_size": 15.5}}}, {"quantity": "the reaction energy, in eV", "methods_and_checks": ["Plane-wave PAW DFT on slabs in VASP 6.6.1, with no zero-point terms. A learned potential proposed the structures, r²SCAN+rVV10 converged them, and any other method is a single point on those. Where 17 saddles from the same search were set against experiments, mostly for small molecules on silicon and metals, r²SCAN+rVV10's energy from the gas was off by 0.38 eV on average (70% of their mean size), and too low in 16. Against seven measured activation energies of eliminations from silanes, halodisilanes and germanes in the gas, r²SCAN+rVV10 with zero-point terms was off by 0.18 eV on average (8%), and missed our mark on the changes between like reactions (0.28 eV off, or about 100% of their mean size). On those molecules ωB97M-V (7%) and CCSD(T) (5%) met our marks. The highest step of one atom's removal didn't predict the measured activation energies of eight whole etches of Si and SiO₂, and missed our mark. Three of those, all by halogens or their atoms, had a stage for which no path to a stable product was found, and the other five were off by 0.8 eV on average (about 80%). These checks, and any counts of repeated searches, are from calculations in our DFT code, another code. The quickest 26 of 28 steps that were searched afresh in both codes had the same sort of outcome, though in one a search found only a part of the path. Their r²SCAN+rVV10 barriers and other energies differed by a mean 0.018 eV (under 2%), and by at most 0.05 eV but for two reaction energies (0.13 and 0.28 eV), whose searches probably found different products. The other 2 weren't compared. RPBE has no dispersion term, so can put a state that dispersion binds, as it does a large adsorbed molecule, far too high. The methods' agreement is therefore also counted without it. A value “on a cluster” is a hybrid's on the slab, corrected to the named method on a cluster that is cut from it, and so isn't independent of that hybrid's."], "members": [{"member": "(CH₃)", "r²SCAN+rVV10": -0.43, "HSE06-D3(BJ)": -0.44, "rev-vdW-DF2": -0.37, "RPBE": 0.28, "ωB97M-V on a cluster": -0.51}, {"member": "(NH₂)", "note": "Its own record lists a doubt. In its adsorbed complex a proton is shared or has passed to a base.", "r²SCAN+rVV10": -0.71, "HSE06-D3(BJ)": -0.71, "rev-vdW-DF2": -0.63, "RPBE": 0.0, "ωB97M-V on a cluster": -0.78}, {"member": "(OCH₃)", "note": "In its adsorbed complex a proton is shared or has passed to a base.", "r²SCAN+rVV10": -0.69, "HSE06-D3(BJ)": -0.67, "rev-vdW-DF2": -0.61, "RPBE": 0.02, "ωB97M-V on a cluster": -0.74}, {"member": "Br", "note": "Its own record lists a doubt. It's to the lowest product found. The path's own is +0.07 eV in r²SCAN+rVV10.", "r²SCAN+rVV10": -0.37, "HSE06-D3(BJ)": -0.39, "rev-vdW-DF2": -0.33, "RPBE": 0.39}, {"member": "Cl", "note": "It's to the lowest product found. The path's own is -0.11 eV in r²SCAN+rVV10.", "r²SCAN+rVV10": -0.48, "HSE06-D3(BJ)": -0.48, "rev-vdW-DF2": -0.42, "RPBE": 0.26}, {"member": "F", "r²SCAN+rVV10": -0.81, "HSE06-D3(BJ)": -0.76, "rev-vdW-DF2": -0.71, "RPBE": -0.18, "ωB97M-V on a cluster": -0.81}, {"member": "H", "note": "Its own record lists a doubt. It's to the lowest product found. The path's own is -0.57 eV in r²SCAN+rVV10. ", "r²SCAN+rVV10": -0.62, "HSE06-D3(BJ)": -0.64, "rev-vdW-DF2": -0.56, "RPBE": -0.06}], "agreement": {"margin": 0.03, "all methods but RPBE and ωB97M-V on a cluster": {"on_each_member's_sign": {"agree": 7, "disagree": 0}, "on_each_pair's_order": {"agree": 19, "disagree": 0, "too_close_to_tell": 2}}, "all methods": {"on_each_member's_sign": {"agree": 2, "disagree": 3, "too_close_to_tell": 2}, "on_each_pair's_order": {"agree": 16, "disagree": 2, "too_close_to_tell": 3}}, "HSE06-D3(BJ) against r²SCAN+rVV10": {"on_each_member's_sign": {"agree": 7, "disagree": 0}, "on_each_pair's_order": {"agree": 19, "disagree": 0, "too_close_to_tell": 2}, "mean_difference": 0.00286, "mean_absolute_difference_as_percent_of_the_mean_size": 2.9, "mean_absolute_difference_in_changes_between_members_as_percent_of_their_mean_size": 14.4}, "rev-vdW-DF2 against r²SCAN+rVV10": {"on_each_member's_sign": {"agree": 7, "disagree": 0}, "on_each_pair's_order": {"agree": 20, "disagree": 0, "too_close_to_tell": 1}, "mean_difference": 0.0686, "mean_absolute_difference_as_percent_of_the_mean_size": 11.7, "mean_absolute_difference_in_changes_between_members_as_percent_of_their_mean_size": 11.5}, "RPBE against r²SCAN+rVV10": {"on_each_member's_sign": {"agree": 2, "disagree": 3, "too_close_to_tell": 2}, "on_each_pair's_order": {"agree": 17, "disagree": 2, "too_close_to_tell": 2}, "mean_difference": 0.689, "mean_absolute_difference_as_percent_of_the_mean_size": 117.3, "mean_absolute_difference_in_changes_between_members_as_percent_of_their_mean_size": 39.2}, "ωB97M-V on a cluster against r²SCAN+rVV10": {"on_each_member's_sign": {"agree": 4, "disagree": 0}, "on_each_pair's_order": {"agree": 4, "disagree": 0, "too_close_to_tell": 2}, "mean_difference": -0.05, "mean_absolute_difference_as_percent_of_the_mean_size": 7.6, "mean_absolute_difference_in_changes_between_members_as_percent_of_their_mean_size": 22.4}}}]}